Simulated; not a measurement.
{"formula": "Ba2PdZn6Ga", "space_group": "R-3m", "property": "electric field gradients and quadrupole couplings", "method": {"name": "r²SCAN", "program": "our DFT code", "known_error": "In our tests on 74 crystals, 83 quadrupole couplings of various elements lay typically 10% from the measured ones, and within 25% four times in five, though small ones can be far off."}, "notes": ["The gradients are for atoms at rest. Vzz is the tensor's principal value of largest size. A coupling is the size of eQVzz/h, for the isotope's tabulated quadrupole moment Q (Stone, IAEA, INDC(NDS)-0833, 2021).", "The gradient at Pd is what is left of large parts that cancel. In our repeats of gradients over 0.3 × 10²¹ V/m² that passed our other checks, our DFT code's and VASP's sizes differed by over a quarter at 3 of 36 sites of Pd and 12 of 55 of Pt."], "caution": "Some of these results are doubtful; see the notes after them.", "structure": {"cell": {"a": 6.627, "c": 17.614}, "sites": [["Ba", "6c", 0, 0, 0.2065], ["Pd", "3a", 0, 0, 0], ["Zn", "18h", 0.1317, 0.8683, 0.6203], ["Ga", "3b", 0, 0, 0.5]], "relaxed_in": "r²SCAN", "starting_structure": "a calculated one from the Alexandria database"}, "values": {"sites": {"Ba": {"Vzz_1e21_V_per_m2": -8.83, "asymmetry": 0.0, "isotope": "137Ba", "quadrupole_coupling_size_MHz": 50.4, "highest_NQR_line_MHz": 25.2}, "Pd": {"Vzz_1e21_V_per_m2": 1.57, "asymmetry": 0.0, "isotope": "105Pd", "quadrupole_coupling_size_MHz": 25.0, "highest_NQR_line_MHz": 7.51}, "Zn": {"Vzz_1e21_V_per_m2": -6.78, "asymmetry": 0.0, "isotope": "67Zn", "quadrupole_coupling_size_MHz": 20.0, "highest_NQR_line_MHz": 6.0}, "Ga": {"Vzz_1e21_V_per_m2": 3.19, "asymmetry": 0.0, "Vzz_axis": "along c", "isotope": "69Ga", "quadrupole_coupling_size_MHz": 13.2, "highest_NQR_line_MHz": 6.59}}}, "ground_state": {"method": "r²SCAN", "program": "our DFT code", "energy_above_hull_meV_per_atom": 62, "magnetic_order": "none"}, "notes_on_the_results": {"notes": ["By Löwdin's projections, Ga's p orbital along the axis of Vzz holds 1.06 electrons, and the two across it 1.10 each on average. These counts move charge from anions to cations, so they compare only between sites with like neighbours, and to about 0.03 electron. In our tests an imbalance of under 0.2 electron followed the gradient poorly.", "At Ba, Pd and Zn, a coarser mesh of k-points may change the gradient by up to a quarter, or by 0.04 × 10²¹ V/m² where it is small."]}, "run_times": {"this_property": ["Our DFT code, r²SCAN single point with electric field gradients, 2 runs (10 atoms): 15 s (1,024 k-points) and 18 s (2,000 k-points) on 16 vCPUs (AMD EPYC).", "Our DFT code, r²SCAN single point (10 atoms, 432 k-points): 31 s on 4 vCPUs (AMD EPYC).", "Together these used 11 vCPU-minutes."]}}